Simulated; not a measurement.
{"material": "amorphous SiO₂/largely crystalline HfO₂ with an oxide layer of 75% Sn and 25% Ca", "family": "dipole layers between amorphous silica and largely crystalline hafnia", "design": {"dopant": "Ca", "codopant": "Sn", "share": 75}, "added_cations_1e14_per_cm2": {"Ca": 1.81, "Sn": 5.44}, "method": "Learned potentials made this structure. NEP89 quenched the two films, and PET-MAD relaxed them, and then, with every mass set to 25 u, melted the middle of the stack at 5000 K, held it at 3200 K for 4.5 ps, cooled it to 1400 K in 9 ps and then to 100 K, and relaxed it. r²SCAN at 500 eV (PAW, Γ point, dipole correction) then relaxed it for up to 12 steps, towards 0.12 eV/Å. Atoms tagged 0 stayed where the potentials put them, and those tagged 2 moved as one body. The undoped stacks' and crystalline oxides' values were calculated beforehand in the DFT code, with the same PAW files. A threshold shift is the vacuum step of a blank, which is the same stack with a layer of HfO₂, less this stack's.", "check_against_measurements": "This method missed its check: for six elements, differences between mean shifts were 0.32 V off, where 0.25 was allowed and predicting no change gives 0.44. That supports a large change's direction, and not its size. The other quantities are unchecked. No measured shift was compared for Ca. No measured shift was compared for Sn.", "limits": "There is no silicon channel, gate metal or fixed charge, and the layer was put at the interface by hand. The potentials have no explicit long-range electrostatics. PET-MAD's energies favour large dipoles more than r²SCAN's do, so it probably exaggerates differences between layers. The slab's free faces can set its gap. The melt's height is fixed by an assumed volume for each oxide, which the added thickness mostly repeats.", "note": "This is one small glass. Its step scatters from glass to glass by 0.6 to 1.2 V, depending on the layer, so only the mean of many is a prediction. A state's shares are as the DFT code divides it among the atoms, and another division would give other shares.", "zero_of_the_shifts": "The blank only adds HfO₂ to HfO₂, which should shift nothing, yet its vacuum step lies 0.26 ± 0.05 V from that of the stack with no layer, for an unknown cause. So the zero of these shifts is unsure by about that much, and those from the blank were mostly more negative than the measured ones. This layer's mean shift is negative from the blank and positive from the stack with no layer, so the calculation doesn't show which way it moves a threshold.", "threshold_shift_of_all_cells_V": {"mean": -0.205, "standard_error": 0.081, "cells": 120, "mean_from_the_stack_with_no_layer": 0.043}, "r2SCAN": {"vacuum_step_hafnia_less_silica_eV": -0.787, "slab_gap_eV": 2.908, "highest_filled_state_shares": {"Si": 0.0, "O": 0.96, "Hf": 0.04, "Sn": 0.0, "Ca": 0.0}, "lowest_empty_state_shares": {"Si": 0.05, "O": 0.57, "Hf": 0.02, "Sn": 0.34, "Ca": 0.02}, "threshold_shift_V": 0.166, "largest_force_left_eV_per_angstrom": 0.099, "dopants": {"Ca": {"effective_coordination_number": 5.02, "oxygen_bond_angstrom": 2.438, "share_of_its_oxygens_on_Si": 0.58, "share_of_its_oxygens_on_Hf": 0.25}, "Sn": {"effective_coordination_number": 5.23, "oxygen_bond_angstrom": 2.044, "share_of_its_oxygens_on_Si": 0.54, "share_of_its_oxygens_on_Hf": 0.43}}, "Si_O_Si_bridges": 40, "oxygens_on_one_Si": 16, "O_O_bonds": 0}, "structure_from_the_learned_potentials": {"cell_angstrom": [10.5, 10.5, 30.0], "elements": "Si O O Si Si O O O O Si O O O Si O Si O Si O O O O Si O Si Si Si Si O O Si O O O Si Si Si Si O O O O Si O O O Si O O O O O O O O Si O O O O O O O O O Si O Si O Si O Si O O O Hf O O Hf O Hf Hf Hf O O Hf Hf O Hf O O O Hf O Hf O O O O O Hf Hf O O Hf O Hf O O O O O O Hf Hf O O Hf O O O O O Hf O Hf O O O Hf O Hf O O O Hf Hf O O Hf O O O O O O Sn Sn O Ca Sn O Sn O O Sn O O O O O O O Sn O Ca", "tags": "0111101011101010110111000111001100110100100001010011111111011110001000012122112121212112222112111121222122111121111221221211222222122112121121211111111111111111111111", "positions_angstrom": [[6.169, 8.598, 8.862], [0.53, 10.283, 11.862], [9.842, 3.114, 10.248], [9.585, 9.961, 11.262], [7.806, 5.711, 12.219], [3.147, 6.063, 7.103], [2.706, 4.334, 13.124], [7.966, 6.501, 6.36], [4.772, 7.972, 9.781], [7.738, 10.442, 13.685], [7.908, 6.569, 13.617], [3.481, 0.656, 8.523], [3.265, 8.102, 15.105], [1.668, 5.991, 7.793], [2.445, 8.873, 10.556], [1.436, 3.488, 6.494], [2.62, 9.286, 13.115], [2.098, 9.926, 11.735], [7.749, 8.847, 9.053], [0.769, 1.464, 15.315], [5.125, 1.135, 10.527], [1.656, 6.748, 13.267], [9.06, 3.06, 6.84], [9.16, 4.525, 7.484], [2.323, 1.757, 8.71], [10.361, 3.879, 11.605], [7.588, 7.565, 14.952], [2.206, 5.575, 12.253], [2.502, 4.258, 5.481], [5.231, 5.897, 5.703], [8.63, 7.66, 9.851], [9.153, 4.767, 12.332], [0.892, 1.212, 9.232], [1.892, 6.64, 9.273], [3.197, 7.468, 10.133], [9.757, 1.103, 15.787], [6.396, 6.218, 6.847], [2.021, 8.098, 14.07], [6.425, 4.864, 7.784], [9.197, 1.808, 7.873], [7.289, 9.1, 14.501], [5.918, 7.503, 7.702], [6.14, 3.351, 7.207], [2.119, 2.193, 7.158], [5.834, 2.175, 8.277], [3.022, 2.687, 9.926], [3.899, 4.96, 6.13], [3.317, 6.363, 11.338], [10.445, 3.09, 5.899], [4.702, 3.563, 6.458], [3.507, 5.545, 15.771], [2.815, 0.873, 11.749], [0.992, 4.996, 11.306], [0.29, 2.81, 12.744], [6.604, 4.632, 12.25], [3.864, 1.948, 11.164], [4.508, 2.795, 12.351], [9.101, 0.576, 10.191], [7.493, 2.953, 6.325], [1.216, 6.688, 16.616], [7.811, 6.712, 10.924], [9.767, 8.485, 10.611], [6.52, 0.977, 13.368], [9.209, 6.753, 8.691], [0.376, 6.528, 6.872], [5.028, 0.92, 8.941], [8.388, 9.869, 12.322], [9.854, 1.72, 9.355], [5.696, 10.062, 8.441], [9.309, 6.097, 7.242], [1.32, 4.409, 7.854], [1.928, 5.361, 16.119], [7.318, 10.188, 22.701], [7.1, 3.444, 14.942], [2.064, 2.452, 24.467], [5.568, 3.824, 22.992], [3.22, 1.443, 18.335], [7.459, 3.498, 18.788], [3.82, 6.407, 24.094], [4.007, 9.317, 19.14], [2.068, 3.822, 22.994], [3.837, 2.943, 17.074], [9.067, 9.074, 22.994], [8.91, 1.003, 20.561], [5.571, 5.262, 24.518], [7.256, 2.141, 20.35], [0.274, 7.454, 20.33], [7.316, 7.662, 22.51], [0.32, 6.409, 24.094], [0.315, 7.661, 22.51], [9.068, 7.703, 24.468], [5.395, 1.396, 16.875], [2.162, 10.215, 19.039], [5.57, 0.012, 24.517], [1.814, 4.71, 19.254], [7.483, 0.96, 18.356], [0.304, 0.572, 19.033], [0.156, 3.443, 19.083], [2.065, 7.702, 24.47], [10.204, 8.424, 18.582], [2.067, 9.073, 22.996], [7.32, 6.408, 24.094], [3.813, 7.661, 22.511], [1.822, 9.493, 17.218], [0.318, 1.159, 24.092], [0.318, 10.186, 22.704], [0.279, 2.016, 20.46], [5.642, 8.753, 20.966], [1.909, 8.846, 20.649], [7.425, 6.042, 18.876], [0.314, 2.41, 22.508], [8.938, 3.529, 20.93], [5.476, 1.095, 19.975], [9.041, 4.864, 19.429], [7.276, 7.548, 20.397], [9.068, 0.012, 24.518], [3.811, 2.41, 22.508], [5.694, 4.952, 19.097], [0.32, 4.938, 22.705], [2.069, 0.011, 24.518], [2.088, 4.185, 17.282], [5.565, 2.454, 24.463], [3.81, 3.873, 19.08], [3.976, 7.64, 20.312], [2.071, 5.26, 24.519], [3.818, 1.16, 24.093], [9.065, 2.454, 24.464], [3.818, 4.937, 22.704], [5.566, 7.703, 24.466], [9.068, 3.824, 22.992], [5.572, 3.988, 17.183], [7.319, 1.16, 24.091], [3.817, 10.186, 22.704], [9.051, 6.317, 20.812], [0.185, 5.912, 18.944], [5.567, 9.074, 22.993], [3.797, 2.251, 20.376], [7.313, 2.413, 22.507], [5.527, 6.294, 20.618], [8.999, 10.094, 19.006], [9.069, 5.262, 24.518], [5.662, 3.553, 20.798], [7.319, 4.939, 22.702], [2.176, 1.079, 20.676], [2.018, 3.551, 20.886], [8.942, 7.32, 15.841], [0.16, 8.423, 16.586], [4.526, 7.248, 16.415], [4.997, 9.224, 16.704], [3.236, 10.381, 15.66], [1.67, 2.95, 14.182], [9.062, 2.457, 16.465], [5.672, 10.248, 18.31], [3.272, 2.339, 15.23], [4.482, 6.591, 18.347], [7.077, 2.543, 16.889], [9.078, 8.854, 20.786], [7.205, 8.955, 18.859], [6.31, 6.865, 15.637], [0.688, 8.741, 14.701], [2.258, 6.386, 20.287], [0.876, 4.575, 15.109], [8.855, 0.774, 14.478], [6.207, 2.949, 13.265], [9.58, 10.276, 16.768], [9.128, 4.893, 14.982]]}, "structure_after_r2SCAN": {"cell_angstrom": [10.5, 10.5, 30.0], "elements": "Si O O Si Si O O O O Si O O O Si O Si O Si O O O O Si O Si Si Si Si O O Si O O O Si Si Si Si O O O O Si O O O Si O O O O O O O O Si O O O O O O O O O Si O Si O Si O Si O O O Hf O O Hf O Hf Hf Hf O O Hf Hf O Hf O O O Hf O Hf O O O O O Hf Hf O O Hf O Hf O O O O O O Hf Hf O O Hf O O O O O Hf O Hf O O O Hf O Hf O O O Hf Hf O O Hf O O O O O O Sn Sn O Ca Sn O Sn O O Sn O O O O O O O Sn O Ca", "tags": "0111101011101010110111000111001100110100100001010011111111011110001000012122112121212112222112111121222122111121111221221211222222122112121121211111111111111111111111", "positions_angstrom": [[6.169, 8.598, 8.862], [0.472, 10.294, 11.841], [9.795, 3.139, 10.19], [9.527, 9.962, 11.253], [7.706, 5.712, 12.16], [3.147, 6.063, 7.103], [2.558, 4.434, 13.147], [7.966, 6.501, 6.36], [4.761, 7.98, 9.782], [7.58, 10.492, 13.604], [7.742, 6.577, 13.557], [3.481, 0.656, 8.523], [3.034, 8.168, 15.104], [1.668, 5.991, 7.793], [2.424, 8.894, 10.537], [1.436, 3.488, 6.494], [2.534, 9.374, 13.109], [2.04, 9.957, 11.695], [7.749, 8.847, 9.053], [0.48, 1.659, 15.304], [5.091, 1.192, 10.522], [1.503, 6.863, 13.179], [9.06, 3.06, 6.84], [9.16, 4.525, 7.484], [2.323, 1.757, 8.71], [10.28, 3.925, 11.546], [7.392, 7.614, 14.864], [2.091, 5.655, 12.233], [2.502, 4.258, 5.481], [5.231, 5.897, 5.703], [8.607, 7.652, 9.845], [9.06, 4.783, 12.282], [0.892, 1.212, 9.232], [1.892, 6.64, 9.273], [3.181, 7.488, 10.136], [9.488, 1.235, 15.753], [6.396, 6.218, 6.847], [1.842, 8.196, 14.017], [6.425, 4.864, 7.784], [9.197, 1.808, 7.873], [7.105, 9.146, 14.394], [5.918, 7.503, 7.702], [6.14, 3.351, 7.207], [2.119, 2.193, 7.158], [5.834, 2.175, 8.277], [3.0, 2.738, 9.871], [3.899, 4.96, 6.13], [3.261, 6.407, 11.359], [10.445, 3.09, 5.899], [4.702, 3.563, 6.458], [3.265, 5.623, 15.741], [2.741, 0.9, 11.647], [0.898, 5.06, 11.264], [0.215, 2.821, 12.641], [6.527, 4.608, 12.154], [3.796, 1.986, 11.12], [4.338, 2.869, 12.325], [9.085, 0.572, 10.163], [7.493, 2.953, 6.325], [0.982, 6.801, 16.605], [7.731, 6.712, 10.868], [9.718, 8.468, 10.644], [6.36, 1.009, 13.23], [9.209, 6.753, 8.691], [0.376, 6.528, 6.872], [5.028, 0.92, 8.941], [8.311, 9.911, 12.289], [9.854, 1.72, 9.355], [5.696, 10.062, 8.441], [9.309, 6.097, 7.242], [1.32, 4.409, 7.854], [1.675, 5.485, 16.054], [6.988, 10.316, 22.624], [6.828, 3.502, 14.915], [1.734, 2.581, 24.39], [5.238, 3.952, 22.915], [2.892, 1.577, 18.29], [7.161, 3.604, 18.724], [3.49, 6.536, 24.017], [3.68, 9.454, 19.05], [1.738, 3.951, 22.917], [3.538, 3.049, 17.023], [8.737, 9.202, 22.917], [8.594, 1.127, 20.475], [5.24, 5.391, 24.441], [6.942, 2.258, 20.296], [-0.036, 7.587, 20.265], [6.986, 7.79, 22.433], [-0.01, 6.538, 24.017], [-0.015, 7.79, 22.433], [8.738, 7.832, 24.39], [5.07, 1.469, 16.821], [1.82, 10.35, 18.956], [5.24, 0.141, 24.44], [1.49, 4.847, 19.154], [7.17, 1.06, 18.278], [-0.009, 0.754, 18.937], [-0.167, 3.591, 18.999], [1.735, 7.831, 24.392], [9.997, 8.596, 18.512], [1.737, 9.202, 22.919], [6.99, 6.537, 24.016], [3.482, 7.79, 22.434], [1.569, 9.668, 17.098], [-0.012, 1.288, 24.015], [-0.012, 10.315, 22.627], [-0.041, 2.167, 20.381], [5.321, 8.89, 20.872], [1.594, 8.982, 20.583], [7.095, 6.159, 18.83], [-0.016, 2.539, 22.431], [8.623, 3.648, 20.86], [5.159, 1.225, 19.895], [8.718, 5.0, 19.39], [6.955, 7.669, 20.33], [8.738, 0.14, 24.441], [3.481, 2.539, 22.431], [5.368, 5.067, 19.054], [-0.01, 5.066, 22.628], [1.738, 0.14, 24.441], [1.777, 4.278, 17.191], [5.235, 2.582, 24.386], [3.491, 4.004, 19.007], [3.652, 7.772, 20.235], [1.741, 5.389, 24.442], [3.488, 1.288, 24.015], [8.735, 2.582, 24.386], [3.488, 5.066, 22.627], [5.236, 7.832, 24.389], [8.738, 3.953, 22.915], [5.283, 4.07, 17.138], [6.989, 1.289, 24.014], [3.487, 10.315, 22.627], [8.726, 6.45, 20.757], [-0.15, 6.052, 18.891], [5.237, 9.203, 22.916], [3.461, 2.375, 20.305], [6.983, 2.542, 22.43], [5.192, 6.419, 20.558], [8.716, 10.224, 18.928], [8.739, 5.391, 24.441], [5.344, 3.676, 20.728], [6.989, 5.068, 22.625], [1.85, 1.208, 20.608], [1.688, 3.695, 20.797], [8.73, 7.403, 15.78], [-0.064, 8.549, 16.496], [4.333, 7.308, 16.349], [4.823, 9.271, 16.653], [3.12, 10.461, 15.607], [1.459, 3.066, 14.162], [8.751, 2.566, 16.426], [5.38, 10.33, 18.271], [3.035, 2.404, 15.178], [4.195, 6.706, 18.278], [6.766, 2.622, 16.858], [8.774, 8.979, 20.694], [6.923, 9.063, 18.793], [6.092, 6.922, 15.518], [0.481, 8.822, 14.605], [1.946, 6.522, 20.181], [0.632, 4.723, 15.012], [8.626, 0.884, 14.423], [6.048, 2.98, 13.209], [9.31, 10.386, 16.702], [8.879, 4.918, 14.97]]}, "run_times": ["melt and quench of 2 cells with the learned potential PET-MAD, 64 runs (166 atoms): 2,030 to 5,473 s each on 4 vCPUs (AMD EPYC, Intel Xeon).", "r²SCAN relaxation, 126 runs (166 atoms): 122 to 878 s each on 16 vCPUs (AMD EPYC, Intel Xeon).", "HSE06 single point, 4 runs (166 atoms): 543 to 712 s each on 16 vCPUs (AMD EPYC, Intel Xeon)."]}